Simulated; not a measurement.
{"material": "amorphous SiO₂/largely crystalline HfO₂ with an oxide layer of 75% Ac and 25% Lu", "family": "dipole layers between amorphous silica and largely crystalline hafnia", "design": {"dopant": "Ac", "codopant": "Lu", "share": 25}, "added_cations_1e14_per_cm2": {"Ac": 5.44, "Lu": 1.81}, "method": "Learned potentials made this structure. NEP89 quenched the two films, and PET-MAD relaxed them, and then, with every mass set to 25 u, melted the middle of the stack at 5000 K, held it at 3200 K for 4.5 ps, cooled it to 1400 K in 9 ps and then to 100 K, and relaxed it. r²SCAN at 500 eV (PAW, Γ point, dipole correction) then relaxed it for up to 12 steps, towards 0.12 eV/Å. Atoms tagged 0 stayed where the potentials put them, and those tagged 2 moved as one body. The undoped stacks' and crystalline oxides' values were calculated beforehand in the DFT code, with the same PAW files. A threshold shift is the vacuum step of a blank, which is the same stack with a layer of HfO₂, less this stack's.", "check_against_measurements": "This method missed its check: for six elements, differences between mean shifts were 0.32 V off, where 0.25 was allowed and predicting no change gives 0.44. That supports a large change's direction, and not its size. The other quantities are unchecked. No measured shift was compared for Ac. No measured shift was compared for Lu.", "limits": "There is no silicon channel, gate metal or fixed charge, and the layer was put at the interface by hand. The potentials have no explicit long-range electrostatics. PET-MAD's energies favour large dipoles more than r²SCAN's do, so it probably exaggerates differences between layers. The slab's free faces can set its gap. The melt's height is fixed by an assumed volume for each oxide, which the added thickness mostly repeats.", "note": "This is one small glass. Its step scatters from glass to glass by 0.6 to 1.2 V, depending on the layer, so only the mean of many is a prediction. A state's shares are as the DFT code divides it among the atoms, and another division would give other shares.", "zero_of_the_shifts": "The blank only adds HfO₂ to HfO₂, which should shift nothing, yet its vacuum step lies 0.26 ± 0.05 V from that of the stack with no layer, for an unknown cause. So the zero of these shifts is unsure by about that much, and those from the blank were mostly more negative than the measured ones.", "threshold_shift_of_all_cells_V": {"mean": -0.499, "standard_error": 0.071, "cells": 128, "mean_from_the_stack_with_no_layer": -0.234}, "r2SCAN": {"vacuum_step_hafnia_less_silica_eV": -1.507, "slab_gap_eV": 3.851, "highest_filled_state_shares": {"Si": 0.0, "O": 0.89, "Hf": 0.03, "Ac": 0.02, "Lu": 0.06}, "lowest_empty_state_shares": {"Si": 0.0, "O": 0.39, "Hf": 0.61, "Ac": 0.0, "Lu": 0.0}, "threshold_shift_V": 0.24, "largest_force_left_eV_per_angstrom": 0.107, "dopants": {"Ac": {"effective_coordination_number": 5.46, "oxygen_bond_angstrom": 2.526, "share_of_its_oxygens_on_Si": 0.63, "share_of_its_oxygens_on_Hf": 0.43}, "Lu": {"effective_coordination_number": 5.11, "oxygen_bond_angstrom": 2.188, "share_of_its_oxygens_on_Si": 0.5, "share_of_its_oxygens_on_Hf": 0.5}}, "Si_O_Si_bridges": 39, "oxygens_on_one_Si": 18, "O_O_bonds": 0}, "structure_from_the_learned_potentials": {"cell_angstrom": [10.5, 10.5, 30.0], "elements": "Si O Si O O O O O O Si O O Si O O O Si O O O Si O O O Si O O O O O Si O Si Si Si Si Si Si O O O O O Si Si O O O Si O O Si O Si Si O O Si O Si O O O O Si O O O O O Si O O O O Hf O O O O Hf O O Hf O Hf Hf O O O O O Hf O Hf O Hf O Hf Hf Hf O Hf O Hf O Hf O Hf O O Hf O O Hf O Hf O O O O O O Hf Hf Hf Hf O O O O Hf O O O O O O O O O Hf O O Ac O O O O Ac Lu Ac O O O Ac O Ac Lu O O O Ac O", "tags": "11010110011110111000000011111010111100011100100100101001100110111001000112222112122212121111211211121212221122211211221112111221122222221111221211111111111111111111", "positions_angstrom": [[9.229, 1.892, 13.968], [2.738, 6.178, 16.946], [9.562, 9.841, 6.69], [8.324, 4.766, 11.627], [8.583, 8.67, 6.082], [8.006, 2.818, 13.344], [1.71, 1.548, 12.291], [3.155, 3.699, 8.246], [9.185, 4.072, 5.986], [2.854, 6.698, 12.897], [3.177, 0.747, 10.022], [7.46, 5.351, 14.088], [7.582, 8.015, 9.959], [2.905, 9.26, 7.978], [3.941, 8.801, 10.489], [5.812, 3.255, 10.062], [2.794, 9.665, 9.614], [1.441, 1.63, 7.681], [7.373, 2.01, 6.165], [2.531, 6.176, 7.695], [7.741, 3.559, 6.617], [5.068, 5.57, 7.975], [2.299, 7.861, 5.755], [6.284, 1.317, 8.437], [2.506, 1.906, 10.959], [1.398, 2.705, 9.981], [8.781, 6.965, 10.263], [2.32, 5.157, 12.552], [5.743, 2.193, 18.927], [8.574, 0.166, 7.707], [1.883, 6.587, 15.648], [7.752, 3.458, 8.272], [5.008, 8.035, 11.437], [7.039, 2.464, 9.354], [5.197, 2.939, 11.514], [5.843, 0.046, 16.656], [7.122, 0.737, 7.18], [2.515, 6.272, 6.078], [0.587, 4.054, 7.701], [1.28, 9.495, 10.059], [5.418, 1.482, 12.111], [3.042, 5.571, 10.048], [2.121, 0.061, 5.777], [1.067, 1.28, 6.112], [7.417, 4.274, 12.883], [4.037, 5.784, 5.601], [10.129, 0.573, 5.778], [0.294, 5.406, 10.698], [3.575, 5.255, 8.53], [0.416, 9.106, 7.202], [10.336, 2.861, 14.658], [7.108, 8.424, 6.781], [5.844, 4.056, 12.518], [5.492, 5.781, 6.415], [1.964, 9.177, 6.652], [7.951, 9.406, 10.704], [2.901, 7.164, 14.447], [1.657, 3.068, 8.417], [7.347, 8.009, 8.341], [1.79, 5.808, 11.046], [6.183, 7.4, 10.55], [6.373, 9.893, 6.622], [4.372, 6.792, 12.362], [3.574, 3.074, 11.424], [9.386, 5.994, 11.401], [0.985, 2.749, 5.403], [1.237, 5.369, 5.53], [8.091, 1.848, 10.373], [6.233, 7.219, 6.149], [6.572, 4.59, 6.089], [0.334, 4.105, 6.1], [4.382, 4.649, 20.28], [5.26, 5.107, 17.701], [2.35, 8.094, 22.776], [0.586, 3.16, 24.592], [4.098, 6.98, 23.063], [5.844, 5.574, 22.577], [4.109, 2.133, 21.014], [9.113, 8.07, 18.605], [7.603, 0.353, 24.528], [5.821, 8.411, 20.546], [4.094, 3.164, 24.59], [0.593, 0.351, 24.534], [4.092, 1.729, 23.065], [9.722, 6.635, 12.821], [0.598, 6.977, 23.07], [9.208, 3.809, 20.608], [7.59, 3.163, 24.587], [0.715, 3.238, 17.571], [9.093, 2.592, 18.878], [0.547, 8.063, 20.944], [9.449, 4.934, 16.695], [9.341, 4.313, 24.165], [5.651, 7.438, 18.853], [3.89, 6.237, 18.865], [2.337, 0.317, 22.58], [9.2, 8.743, 20.448], [8.009, 7.36, 15.811], [7.781, 0.983, 19.291], [2.34, 4.312, 24.165], [2.428, 8.734, 20.503], [5.842, 2.845, 22.77], [9.386, 2.826, 16.654], [4.091, 5.604, 24.531], [0.588, 1.727, 23.063], [4.105, 8.412, 24.591], [5.486, 3.305, 16.758], [4.67, 10.306, 17.754], [5.843, 4.314, 24.159], [7.598, 8.413, 24.589], [5.849, 8.097, 22.768], [3.936, 0.83, 19.293], [9.841, 5.242, 19.509], [9.341, 5.573, 22.584], [2.571, 3.641, 20.601], [1.993, 0.025, 19.449], [9.351, 9.565, 24.16], [9.352, 8.095, 22.776], [2.646, 7.834, 18.858], [0.608, 2.725, 20.767], [7.639, 7.407, 20.949], [0.603, 8.41, 24.597], [7.368, 4.584, 20.227], [5.845, 3.387, 20.629], [0.665, 1.547, 18.884], [7.594, 1.729, 23.059], [5.851, 9.562, 24.16], [7.251, 9.847, 20.276], [7.414, 3.43, 16.731], [5.846, 0.32, 22.577], [7.589, 5.605, 24.537], [7.598, 6.98, 23.064], [4.095, 0.353, 24.533], [2.34, 2.841, 22.78], [9.347, 0.32, 22.573], [2.335, 5.569, 22.581], [2.133, 5.183, 19.48], [4.036, 7.277, 20.956], [4.294, 9.816, 20.535], [7.601, 2.141, 20.988], [0.592, 5.602, 24.542], [2.35, 9.562, 24.165], [5.457, 1.427, 15.923], [9.34, 2.847, 22.771], [6.908, 0.195, 13.095], [6.083, 9.419, 15.503], [0.564, 7.512, 15.917], [8.562, 1.175, 15.263], [1.899, 7.318, 11.742], [9.926, 0.346, 10.538], [9.489, 6.064, 14.852], [5.87, 7.141, 14.792], [5.675, 8.753, 12.738], [9.632, 0.146, 19.656], [1.205, 5.229, 15.076], [9.327, 9.343, 16.578], [10.379, 0.928, 17.159], [7.689, 6.0, 18.247], [0.75, 5.288, 17.887], [2.652, 2.425, 18.979], [7.279, 0.149, 17.51], [9.456, 0.719, 12.89], [2.363, 3.214, 14.163], [4.292, 3.85, 15.286]]}, "structure_after_r2SCAN": {"cell_angstrom": [10.5, 10.5, 30.0], "elements": "Si O Si O O O O O O Si O O Si O O O Si O O O Si O O O Si O O O O O Si O Si Si Si Si Si Si O O O O O Si Si O O O Si O O Si O Si Si O O Si O Si O O O O Si O O O O O Si O O O O Hf O O O O Hf O O Hf O Hf Hf O O O O O Hf O Hf O Hf O Hf Hf Hf O Hf O Hf O Hf O Hf O O Hf O O Hf O Hf O O O O O O Hf Hf Hf Hf O O O O Hf O O O O O O O O O Hf O O Ac O O O O Ac Lu Ac O O O Ac O Ac Lu O O O Ac O", "tags": "11010110011110111000000011111010111100011100100100101001100110111001000112222112122212121111211211121212221122211211221112111221122222221111221211111111111111111111", "positions_angstrom": [[9.159, 1.982, 13.886], [2.728, 6.126, 16.864], [9.562, 9.841, 6.69], [8.379, 4.756, 11.492], [8.583, 8.67, 6.082], [7.923, 2.872, 13.24], [1.762, 1.54, 12.255], [3.155, 3.699, 8.246], [9.185, 4.072, 5.986], [2.816, 6.764, 12.839], [3.233, 0.792, 9.976], [7.506, 5.425, 13.918], [7.588, 8.014, 9.951], [2.905, 9.26, 7.978], [3.964, 8.82, 10.404], [5.719, 3.292, 9.96], [2.812, 9.714, 9.593], [1.441, 1.63, 7.681], [7.373, 2.01, 6.165], [2.531, 6.176, 7.695], [7.741, 3.559, 6.617], [5.068, 5.57, 7.975], [2.299, 7.861, 5.755], [6.284, 1.317, 8.437], [2.53, 1.925, 10.922], [1.364, 2.679, 9.963], [8.815, 6.986, 10.195], [2.289, 5.22, 12.5], [5.658, 2.032, 18.829], [8.574, 0.166, 7.707], [1.871, 6.589, 15.583], [7.752, 3.458, 8.272], [5.004, 8.037, 11.358], [6.984, 2.49, 9.35], [5.132, 3.07, 11.446], [5.705, 0.048, 16.472], [7.122, 0.737, 7.18], [2.515, 6.272, 6.078], [0.587, 4.054, 7.701], [1.302, 9.576, 10.048], [5.289, 1.655, 12.147], [3.077, 5.606, 10.032], [2.121, 0.061, 5.777], [1.067, 1.28, 6.112], [7.415, 4.338, 12.734], [4.037, 5.784, 5.601], [10.129, 0.573, 5.778], [0.329, 5.404, 10.572], [3.575, 5.255, 8.53], [0.416, 9.106, 7.202], [10.259, 2.979, 14.543], [7.108, 8.424, 6.781], [5.842, 4.237, 12.333], [5.492, 5.781, 6.415], [1.964, 9.177, 6.652], [7.932, 9.411, 10.677], [2.843, 7.244, 14.38], [1.657, 3.068, 8.417], [7.347, 8.009, 8.341], [1.794, 5.846, 10.988], [6.195, 7.36, 10.52], [6.373, 9.893, 6.622], [4.335, 6.831, 12.304], [3.508, 3.192, 11.326], [9.434, 5.988, 11.296], [0.985, 2.749, 5.403], [1.237, 5.369, 5.53], [7.947, 1.872, 10.451], [6.233, 7.219, 6.149], [6.572, 4.59, 6.089], [0.334, 4.105, 6.1], [4.197, 4.553, 20.311], [5.103, 4.872, 17.849], [2.203, 8.029, 22.621], [0.44, 3.096, 24.436], [3.952, 6.916, 22.907], [5.698, 5.509, 22.422], [3.965, 2.009, 20.861], [9.035, 7.932, 18.477], [7.456, 0.289, 24.372], [5.689, 8.338, 20.391], [3.948, 3.1, 24.434], [0.447, 0.287, 24.378], [3.946, 1.665, 22.909], [9.804, 6.616, 12.71], [0.452, 6.913, 22.914], [9.07, 3.711, 20.445], [7.444, 3.099, 24.432], [0.58, 3.29, 17.542], [8.954, 2.494, 18.713], [0.399, 8.026, 20.83], [9.377, 4.954, 16.57], [9.195, 4.248, 24.009], [5.485, 7.375, 18.709], [3.752, 6.138, 18.829], [2.191, 0.252, 22.424], [9.058, 8.668, 20.261], [7.998, 7.38, 15.693], [7.608, 0.917, 19.132], [2.194, 4.248, 24.009], [2.273, 8.686, 20.352], [5.696, 2.78, 22.614], [9.311, 2.884, 16.538], [3.945, 5.54, 24.375], [0.442, 1.662, 22.907], [3.958, 8.348, 24.436], [5.402, 3.349, 16.556], [4.544, 10.211, 17.57], [5.697, 4.25, 24.003], [7.452, 8.348, 24.434], [5.703, 8.032, 22.612], [3.816, 0.729, 19.112], [9.691, 5.169, 19.4], [9.195, 5.508, 22.428], [2.427, 3.51, 20.445], [1.87, -0.053, 19.305], [9.205, 9.501, 24.005], [9.206, 8.03, 22.62], [2.42, 7.711, 18.765], [0.458, 2.605, 20.646], [7.493, 7.334, 20.8], [0.457, 8.345, 24.441], [7.23, 4.481, 20.101], [5.698, 3.291, 20.441], [0.546, 1.483, 18.697], [7.448, 1.664, 22.903], [5.705, 9.498, 24.004], [7.122, 9.764, 20.109], [7.319, 3.523, 16.618], [5.7, 0.256, 22.422], [7.443, 5.541, 24.381], [7.452, 6.916, 22.908], [3.949, 0.289, 24.377], [2.193, 2.776, 22.624], [9.201, 0.255, 22.417], [2.188, 5.504, 22.426], [2.002, 5.082, 19.384], [3.902, 7.207, 20.816], [4.167, 9.732, 20.366], [7.464, 2.052, 20.853], [0.446, 5.537, 24.386], [2.204, 9.498, 24.009], [5.227, 1.465, 15.845], [9.194, 2.783, 22.615], [6.892, 0.268, 12.871], [6.014, 9.496, 15.285], [0.548, 7.492, 15.91], [8.474, 1.287, 15.186], [1.89, 7.368, 11.651], [9.94, 0.447, 10.493], [9.479, 6.094, 14.747], [5.835, 7.157, 14.606], [5.652, 8.797, 12.623], [9.485, 0.024, 19.356], [1.188, 5.254, 14.974], [9.261, 9.362, 16.489], [10.43, 0.952, 16.922], [7.545, 5.935, 18.1], [0.624, 5.372, 17.807], [2.544, 2.331, 18.802], [7.138, 0.152, 17.333], [9.46, 0.81, 12.839], [2.348, 3.234, 14.067], [4.393, 4.12, 15.084]]}, "run_times": ["melt and quench of 2 cells with the learned potential PET-MAD, 64 runs (164 atoms): 3,224 to 7,169 s each on 4 vCPUs (AMD EPYC, Intel Xeon).", "r²SCAN relaxation, 128 runs (164 atoms): 343 to 2,541 s each on 16 vCPUs (AMD EPYC, Intel Xeon).", "HSE06 single point, 4 runs (164 atoms): 760 to 2,092 s each on 16 vCPUs (AMD EPYC, Intel Xeon)."]}